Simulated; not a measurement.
{"formula": "RaSr3I8", "space_group": "R-3m", "property": "relaxed structure and formation energy", "method": {"name": "r²SCAN+rVV10", "program": "our DFT code", "known_error": "On layered crystals in our tests, it missed measured formation enthalpies by 0.08 eV per atom and volumes by 1.9% on average."}, "notes": ["A learned potential took the relaxation's first steps, and DFT finished it. No distortion of lower symmetry was looked for, except any that an order of spins or orbitals brings, so the crystal may be unstable against one.", "The values with spin–orbit coupling rest on a further run, with no atom moved. All the others leave it out. In our tests on six compounds, our DFT code and VASP differed by 0.01 eV per atom on average in the coupling's effect on the formation energy.", "The hull is built from a list of measured and predicted phases of these elements, in the same method. Most of those were relaxed by a learned potential and then loosely by DFT, which in a few left the potential's cell as it was.", "A label such as I1 counts that element's sites, in the structure's order.", "The formation energy is relative to bcc Ra, fcc Sr (ferromagnetic in r²SCAN+rVV10, unlike the real metal; the moments lower that metal by about 8 meV per Sr atom) and solid I₂.", "Nearly all the compounds of Ra from which the hull is built are copies of like elements' compounds, so a missing competing phase is likelier than usual.", "Radium has no stable isotope, so this crystal is radioactive.", "The gap of a halide in r²SCAN+rVV10 is typically 25 to 35% too narrow, by our tests.", "With spin–orbit coupling a gap in r²SCAN+rVV10 is usually too narrow, so it needn't be nearer the real one than the gap without."], "values": {"formation_energy_eV_per_atom": -1.923, "energy_above_hull_meV_per_atom": 52, "cohesive_energy_eV_per_atom": 3.52, "band_gap_eV": 4.0, "gap_is_direct": true, "least_direct_gap_eV": 4.0, "density_g_per_cm3": 4.37, "volume_Å3_per_atom": 47.63, "magnetic_order": "none", "formation_energy_with_spin_orbit_eV_per_atom": -1.905, "band_gap_with_spin_orbit_eV": 3.77, "least_direct_gap_with_spin_orbit_eV": 3.77, "dimensions_of_bonding": 2, "is_polar": false, "nearest_neighbours_Å": {"Sr–I": 3.28, "Ra–I": 3.5}, "neighbours": {"Ra": "6 I at 3.50 Å [RaI₆ octahedron, angles 83 to 97°]", "Sr": "6 I (4 at 3.28 and 2 at 3.35 Å) [SrI₆ octahedron, angles 84 to 96°]", "I1": "3 Sr at 3.35 Å", "I2": "2 Sr at 3.28 Å and 1 Ra at 3.50 Å"}, "lowest_mixture_of_other_formulas": [{"formula": "SrI2", "space_group": "Pnma", "share_of_atoms": 0.625, "formation_energy_eV_per_atom": -1.944, "structure_is_from": "the Materials Project"}, {"formula": "Ra2SrI6", "space_group": "P-62m", "share_of_atoms": 0.375, "formation_energy_eV_per_atom": -2.027, "structure_is_by_analogy": true}], "energy_above_that_mixture_meV_per_atom": 52}, "structure": {"cell": {"a": 9.855, "c": 20.386}, "sites": [["Ra", "3a", 0, 0, 0], ["Sr", "9e", 0.5, 0, 0], ["I", "6c", 0, 0, 0.247], ["I", "18h", 0.1565, 0.8435, 0.5798]], "relaxed_in": "r²SCAN+rVV10", "before_relaxation": {"source": "a guess, made by putting other elements into another crystal's structure, with its cell estimated from like compounds, by learned potentials and a fit to DFT's volumes", "space_group": "R-3m", "cell": {"a": 9.728, "c": 22.152}, "sites": [["Ra", "3a", 0, 0, 0], ["Sr", "9e", 0.5, 0, 0], ["I", "6c", 0, 0, 0.2535], ["I", "18h", 0.1554, 0.8446, 0.583]]}}, "notes_on_the_results": {"notes": ["Through its 6 I, Ra shares edges with 6 Sr. Through its 6 I, Sr shares edges with 2 Ra and 4 Sr.", "The strongest bonds, judged by their lengths, form layers, and the shortest contact between those is I–I at 4.21 Å.", "Another structure of this formula, one built by analogy with a form of BaSr₃I₈, in space group I4/mmm, lies 5 meV per atom above the crystal, which counts as a tie, and its volume is about 8% smaller.", "The relaxed crystal is itself among the listed phases, one built by analogy with a form of BaSr₃I₈.", "No moments survive from a start with parallel spins.", "The band gap is direct, at Γ."]}, "run_times": {"relaxation_and_ground_state": ["The learned potential PET-MAD, first guess at the structure, which DFT may not use (12 atoms): 15 s on 4 vCPUs (Intel Xeon).", "Our DFT code, r²SCAN+rVV10 single point, 2 runs (12 atoms): 56 s (16 k-points) and 2.2 min (3×3×3 k-mesh, spin-polarised) on 4 vCPUs (Intel Xeon).", "Our DFT code, r²SCAN+rVV10 relaxation, 2 runs (12 atoms): 28 s (80 k-points, 2 steps) and 2.3 min (3×3×3 k-mesh, 8 steps) on 16 vCPUs (Intel Xeon).", "Our DFT code, r²SCAN+rVV10 single point with band energies (12 atoms, 3×3×3 k-mesh, bands at 30 k-points): 16 s on 16 vCPUs (AMD EPYC).", "Our DFT code, r²SCAN+rVV10 single point with band energies (12 atoms, 3×3×3 k-mesh, bands at 3 k-points): 71 s on 4 vCPUs (Intel Xeon).", "Our DFT code, r²SCAN+rVV10+SOC single point with band energies, 2 runs (12 atoms, 16 k-points): 2.6 min (bands at 7 k-points) and 7.2 min (with a search for the band edges over many further k-points) on 16 vCPUs (Intel Xeon).", "Together these used 3.7 vCPU-hours."]}}